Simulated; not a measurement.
{"formula": "Y2NiTiO6", "space_group": "R3", "property": "spontaneous polarisation and its reversal", "method": {"name": "r²SCAN+U (U = 2.4 eV on Ni and 1.4 eV on Ti), by the Berry phase along a path from a relaxed non-polar structure, at 0 K", "program": "The DFT code, with our own scripts for that structure, the path, the branch and the barrier", "known_error": "In our tests on 22 ferroelectric phases, the polarisation at 0 K was typically 28% from the one measured at finite temperature and usually too high, by half or more in all five with barriers under 5 meV per atom. At worst it was 6.6 times the measured one in SrBi₂Ta₂O₉ and 3.5 times in Sn₂P₂S₆, or 1.9 and 2.3 times other published values, which we took up only after seeing those misses. No measurement tests the barrier or the field."}, "notes": ["The polarisation is the change from the reference, a non-polar structure halfway to the reversed crystal, on the one branch that the Berry phase follows over 6 points of a path from there to the crystal, which are interpolated and not relaxed. It is the charge that this route carries, and one that moves other atoms, or turns whole molecules, can give another size or the opposite sign.", "The reference was relaxed with its symmetry held, and is given with its own axes, origin and order of sites.", "The shifts of the crystal's sites run from the reference to the crystal, and are measured from the mean of the O atoms.", "The reference is the top of the path. Another route could be easier.", "The ideal field comes from the path's steepest slope of the energy against the polarisation, with the whole crystal turning over at once. Real crystals switch at far lower fields, by moving the walls between domains, if they don't break down first.", "Of six far references that were found, DFT was given only the two that a learned potential, PET-OMat, chose after relaxing each itself. No value here is the potential's.", "References were sought only in the cell of the crystal's magnetic order. An antipolar order that needs a larger cell wasn't tried, and could lie far lower, even below the crystal.", "The remaining notes are on the crystal's structure and ground state.", "In our tests on oxides of divalent Mn or Ni, the gap in r²SCAN with a U was mostly too narrow, by up to 1.8 eV.", "r²SCAN+U can choose the wrong magnetic order, or give one to a crystal that really has none."], "caution": "Some of these results are doubtful; see the notes after them.", "structure": {"cell": {"a": 5.44, "c": 13.632}, "sites": [["Y", "3a", 0, 0, 0], ["Y", "3a", 0, 0, 0.4985], ["Ni", "3a", 0, 0, 0.7238], ["Ti", "3a", 0, 0, 0.2241], ["O", "9b", 0.0691, 0.7339, 0.2932], ["O", "9b", 0.0758, 0.36, 0.7961]], "relaxed_in": "r²SCAN+U (U = 2.4 eV on Ni and 1.4 eV on Ti)", "starting_structure": "a calculated one from the Alexandria database"}, "values": {"spontaneous_polarisation_μC_per_cm2": 63.2, "switching_barrier_upper_bound_meV_per_atom": 20.9, "polar_well_depth_upper_bound_meV_per_atom": 20.9, "ideal_switching_field_upper_bound_MV_per_cm": 8.0, "its_components_along_the_axes_μC_per_cm2": {"c": 63.2}, "quanta_between_branches_μC_per_cm2": {"c": 188}, "shifts_along_the_polarisation_Å": {"Y1": 0.42, "Y2": 0.61, "Ni": 0.17, "Ti": 0.17, "O1": -0.04, "O2": 0.04}, "reference_band_gap_eV": 3.46, "reference_energy_above_the_crystal_meV_per_atom": 20.9, "reference_structure": {"space_group": "R-3", "cell": {"a": 5.488, "c": 13.017}, "sites": [["Y", "6c", 0, 0, 0.2579], ["Ni", "3a", 0, 0, 0], ["Ti", "3b", 0, 0, 0.5], ["O", "18f", 0.0168, 0.4101, 0.2517]]}}, "ground_state": {"method": "r²SCAN+U", "program": "dft", "energy_above_hull_meV_per_atom": 54, "magnetic_order": "antiferromagnetic"}, "notes_on_the_results": {"notes": ["The path has a gap at every point that was calculated.", "The search went on to far references, which take a large shear, or a shift of over 1.2 Å for some atom or 0.56 Å as a root mean square. Their paths' values are printed only for comparison, since a real crystal may well not switch by so long a route.", "A far one, in space group P-1, lies 406 meV per atom above the crystal. Its unrelaxed path's barrier is 517 meV per atom, and it carries 124 μC/cm².", "A far one, in space group P-1, lies 244 meV per atom above the crystal. It gives no polarisation, since its moments aren't the crystal's."]}, "run_times": {"this_property": ["r²SCAN+U relaxation, 6 runs (20 atoms, spin-polarised): from 20 s (49 k-points, 7 steps) to 78 s (60 k-points, 14 steps) on 16 vCPUs, summing to 4.0 min.", "r²SCAN+U single point, 3 runs (20 atoms, spin-polarised): from 24 s (196 k-points) to 66 s (140 k-points) on 16 vCPUs, summing to 2.0 min.", "r²SCAN+U single point with band energies, 6 runs (20 atoms, spin-polarised): from 27 s (196 k-points, bands at 48 k-points) to 81 s (140 k-points, bands at 143 k-points) on 16 vCPUs, summing to 4.1 min.", "r²SCAN+U single point with Berry-phase polarisation, 16 runs (20 atoms, 5×5×5 k-mesh, spin-polarised): 12 to 96 s each on 16 vCPUs, summing to 8.8 min.", "The learned potential PET-OMat, screening of polarisation-switching paths (20 atoms, 6 paths): 35 s on 4 vCPUs (Intel Xeon).", "Together these used 5.1 vCPU-hours."]}}